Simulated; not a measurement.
{"formula": "Ni2SnAs", "space_group": "Pmmn", "property": "relaxed structure and formation energy", "method": {"name": "r²SCAN", "program": "dft", "known_error": "On compounds other than oxides and halides in our tests, it missed measured formation enthalpies by 0.06 eV per atom and volumes by 1.6% on average. Its competing phases and elements may have used one too. Put on one zero, their energies agreed within 0.13 meV per atom in nine of ten, but about one magnetic run in fifty ended in another state."}, "notes": ["A learned potential took the relaxation's first steps, and DFT finished it. No distortion of lower symmetry was looked for, except any that an order of spins or orbitals brings, so the crystal may be unstable against one.", "The values with spin–orbit coupling rest on a further run, with no atom moved. All the others leave it out.", "The hull is built from a list of measured and predicted phases of these elements, in the same method. Most of those were relaxed by a learned potential and then loosely by DFT, which in a few left the potential's cell as it was.", "In our tests the cohesive energies of 22 transition metals missed by 0.4 eV per atom on average, and a compound carries its elements' errors in proportion.", "The states at the Fermi level are averaged over about 0.1 eV.", "Our list of phases has no other structure of this formula, so none was compared.", "r²SCAN puts grey tin, the reference for Sn, about 0.1 eV per atom too far below white tin, the metal (against the real difference in Mehl et al., arXiv:2010.07168). So a metal's formation energy can be about 0.1 eV too high for each Sn atom, as our fit to measured intermetallics also finds, with a wide scatter. That changes its energy above the hull only where elemental Sn is a competing phase."], "structure": {"origin_choice": 2, "cell": {"a": 3.749, "b": 5.052, "c": 6.507}, "sites": [["Ni", "4e", 0.25, 0.0033, 0.2199], ["Sn", "2a", 0.25, 0.25, 0.5796], ["As", "2b", 0.25, 0.75, 0.9113]], "relaxed_in": "r²SCAN", "before_relaxation": {"source": "a guess, made by putting other elements into another crystal's structure, and relaxing or resizing it with learned potentials", "space_group": "Pmmn", "origin_choice": 2, "cell": {"a": 3.753, "b": 5.044, "c": 6.506}, "sites": [["Ni", "4e", 0.25, 0.0034, 0.2192], ["Sn", "2a", 0.25, 0.25, 0.5796], ["As", "2b", 0.25, 0.75, 0.912]]}}, "values": {"formation_energy_eV_per_atom": -0.285, "energy_above_hull_meV_per_atom": 0, "cohesive_energy_eV_per_atom": 4.14, "band_gap_eV": 0.0, "states_at_fermi_level_per_eV_per_atom": 0.62, "unenhanced_sommerfeld_coefficient_mJ_per_K2_per_mol_of_atoms": 1.46, "density_g_per_cm3": 8.38, "volume_Å3_per_atom": 15.4, "magnetic_order": "none", "formation_energy_with_spin_orbit_eV_per_atom": -0.283, "band_gap_with_spin_orbit_eV": 0.0, "states_at_fermi_level_with_spin_orbit_per_eV_per_atom": 0.62, "dimensions_of_bonding": 3, "is_polar": false, "nearest_neighbours_Å": {"Ni–As": 2.38, "Ni–Sn": 2.62}, "neighbours": {"Ni": "3 As (1 at 2.38 and 2 at 2.41 Å), 2 Ni at 2.49 and 2.56 Å and 3 Sn (2 at 2.62 and 1 at 2.65 Å)", "Sn": "6 Ni (4 at 2.62 and 2 at 2.65 Å) and 4 Sn at 3.31 Å", "As": "6 Ni (2 at 2.38 and 4 at 2.41 Å) [distorted AsNi₆ trigonal prism]"}, "lowest_mixture_of_other_formulas": [{"formula": "Ni11As8", "space_group": "P4_12_12", "share_of_atoms": 0.377, "formation_energy_eV_per_atom": -0.309, "structure_is_from": "the Materials Project"}, {"formula": "Ni6Sn5", "space_group": "C2/c", "share_of_atoms": 0.349, "formation_energy_eV_per_atom": -0.226, "structure_is_from": "our own calculations"}, {"formula": "NiSnAs", "space_group": "P2_1/c", "share_of_atoms": 0.274, "formation_energy_eV_per_atom": -0.229, "structure_is_from": "Alexandria"}], "energy_above_that_mixture_meV_per_atom": -26}, "notes_on_the_results": {"notes": ["Through its 3 As, Ni shares edges with 3 Ni, and corners with 9 Ni (Ni–As–Ni 65 to 138°). That count leaves out Sn.", "The formation energy is relative to ferromagnetic fcc Ni, grey Sn and black As (not its usual form).", "The relaxed crystal is itself among the listed phases, one built by analogy with a form of Ni₂SnP.", "No lower state came from starting with parallel or opposed spins."]}, "run_times": {"relaxation_and_ground_state": ["The learned potential PET-OMat, first guess at the structure, which DFT may not use (8 atoms): 9 s on 4 vCPUs (AMD EPYC).", "r²SCAN single point, 9 runs (8 atoms): from 7 s (72 k-points, spin-polarised) to 36 s (280 k-points, spin-polarised, light settings) on 4 vCPUs (AMD EPYC), summing to 3.1 min.", "r²SCAN single point, 2 runs (16 atoms, 140 k-points, spin-polarised, light settings): 10 to 11 s each on 16 vCPUs (AMD EPYC).", "r²SCAN relaxation, 2 runs (8 atoms): 8 s (280 k-points, 6 steps) and 15 s (700 k-points, 4 steps) on 16 vCPUs (AMD EPYC).", "r²SCAN single point with band energies (8 atoms, 360 k-points, bands at 310 k-points): 11 s on 16 vCPUs (AMD EPYC).", "r²SCAN single point with density of states (8 atoms, 192 k-points, 1,536-point k-mesh for the density of states): 9 s on 16 vCPUs (AMD EPYC).", "r²SCAN+SOC single point with density of states (8 atoms, 192 k-points, 1,536-point k-mesh for the density of states): 68 s on 16 vCPUs (AMD EPYC).", "Together these used 48 vCPU-minutes."]}}